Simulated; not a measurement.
{"material": "amorphous Mg₀.₆Ga₀.₄O₁.₂ on GaSb", "family": "amorphous insulators on silicon, germanium and other cubic channels", "design": {"channel": "GaSb", "host": "Mg", "guest": "Ga", "share": 0.4, "nitrogen": 0}, "what": "one periodic stack of amorphous Mg₀.₆Ga₀.₄O₁.₂ and GaSb(001), with two interfaces", "formula": "Ga84Mg54O120Sb40", "method": "A stack is periodic, with two abrupt interfaces on GaSb(001), and has no native oxide, interlayer, hydrogen or fixed charge. Both of the channel's faces end in Ga. The insulator has just enough extra anions to take the electrons of the faces' cut bonds. The insulator was melted and quenched between the faces by the learned potential PET-MAD, with every mass set to 25 u, under restraints that keep the channel whole, its back bonds free of anions, the anions apart and the film unpolarised. Then r²SCAN relaxed it for up to about eight steps at one k-point, with the channel's inner planes held, and lined up the two sides by the potentials at their atoms. The insulator's edges are medians over 6 cells of the glass alone, which PET-MAD quenched and r²SCAN relaxed. They are from PBE0 with 1/ε∞ of exact exchange, in one snapshot of PET-MAD's zero-point and 300 K vibrations. The channel's edges are HSE06's at r²SCAN's lattice, with the valence edge raised as spin–orbit coupling raises r²SCAN's. The code is our DFT code, but for the channel's lattice and spin–orbit shift and the glass's ε∞, which are VASP's.", "check_against_measurements": {"summary": "This method failed its check, against internal photoemission from one group on 12 channels and photoemission from seven groups on silicon. Between channels, a change in the insulator's conduction edge over the channel's valence edge was 0.68 eV off (root mean square), where 0.5 was allowed and predicting no change gives 0.70. A change of insulator was 0.69 eV off for electrons, against 0.64, and 0.87 for holes, against 0.92. Without silica, both were about twice as far off as predicting no change. Against internal photoemission, the conduction edges of insulators other than silica lay 0.5 eV too low on silicon, on average, and 0.5 eV too high on germanium. Barriers for holes were 0.7 eV too high on average, and Al₂O₃'s and HfO₂'s on silicon 0.9 to 2.3 eV too high. Nine of the alloy channels weren't compared, SiGe among them. The channel's gap, which the barrier for electrons subtracts, is unchecked, as are the density, the permittivity and the bonds.", "properties": {}}, "caveats": ["The potential feels no long-range field, and it sets where the ions near the interface end up, and so the interface's dipole. Melting eight pairs again in r²SCAN moved their mean barriers by up to 0.7 eV, and the standard errors leave that out.", "A stack has a gap if r²SCAN gives it over 0.3 eV at its one k-point. The others are averaged in, and the mean is unsound if they are the majority.", "By our own rule, a cell is partly crystallised if its cations' strongest Bragg peak is over half a perfect crystal's. Glassy ones have 0.15 to 0.4 of it, and some lie between.", "The hybrid's gaps of these glasses can miss those of real films by about 2 eV either way. Silica's is 9.9 eV against a measured 8.9 (Afanas'ev and Stesmans, 2000)."], "this_stack": {"electron_barrier_ev": 1.094, "hole_barrier_ev": 3.705, "r2scan_gap_at_one_k_point_ev": 1.086}, "mean_of_all_stacks": {"electron_barrier_ev": 0.905, "hole_barrier_ev": 3.893, "percent_with_a_gap": 100.0}, "partly_crystallised": false, "strongest_bragg_peak_of_the_cations": 0.178, "mean_atom_of_the_channel_faces": {"bonds_to_insulator_anions": 1.938, "bonds_to_insulator_cations": 0.188, "bonds_along_the_face": 0.0, "share_with_under_four_bonds": 0.062}, "largest_force_left_ev_angstrom": 0.109, "quench_ps": 14.7, "structure_from_learned_potential": {"lattice_angstrom": [[12.272, 0.0, 0.0], [0.0, 12.272, 0.0], [0.0, 0.0, 34.951]], "sites_fractional": [["Ga", 0.9883, 0.9817, 0.4308], ["Ga", 0.2689, 0.2733, 0.4349], ["Ga", 0.0444, 0.5673, 0.4377], ["Ga", 0.2362, 0.7777, 0.4467], ["Ga", 0.557, 0.9999, 0.4457], ["Ga", 0.726, 0.2222, 0.444], ["Ga", 0.4537, 0.4632, 0.433], ["Ga", 0.8031, 0.7753, 0.44], ["Sb", 0.1266, 0.3924, 0.3973], ["Sb", 0.3883, 0.117, 0.4003], ["Sb", 0.1332, 0.8797, 0.3904], ["Sb", 0.3708, 0.642, 0.4013], ["Sb", 0.6256, 0.3729, 0.3983], ["Sb", 0.8729, 0.1332, 0.3961], ["Sb", 0.6451, 0.871, 0.3956], ["Sb", 0.8892, 0.6366, 0.3916], ["Ga", 0.004, 0.2592, 0.3528], ["Ga", 0.2609, 0.012, 0.3514], ["Ga", 0.0067, 0.7571, 0.3477], ["Ga", 0.2547, 0.5078, 0.3524], ["Ga", 0.4986, 0.246, 0.3529], ["Ga", 0.7539, 0.0046, 0.3507], ["Ga", 0.5034, 0.7518, 0.3534], ["Ga", 0.7514, 0.5025, 0.3527], ["Sb", 0.125, 0.125, 0.3072], ["Sb", 0.375, 0.375, 0.3072], ["Sb", 0.125, 0.625, 0.3072], ["Sb", 0.375, 0.875, 0.3072], ["Sb", 0.625, 0.125, 0.3072], ["Sb", 0.875, 0.375, 0.3072], ["Sb", 0.625, 0.625, 0.3072], ["Sb", 0.875, 0.875, 0.3072], ["Ga", 0.0, 0.0, 0.2633], ["Ga", 0.25, 0.25, 0.2633], ["Ga", 0.0, 0.5, 0.2633], ["Ga", 0.25, 0.75, 0.2633], ["Ga", 0.5, 0.0, 0.2633], ["Ga", 0.75, 0.25, 0.2633], ["Ga", 0.5, 0.5, 0.2633], ["Ga", 0.75, 0.75, 0.2633], ["Sb", 0.125, 0.375, 0.2194], ["Sb", 0.375, 0.125, 0.2194], ["Sb", 0.125, 0.875, 0.2194], ["Sb", 0.375, 0.625, 0.2194], ["Sb", 0.625, 0.375, 0.2194], ["Sb", 0.875, 0.125, 0.2194], ["Sb", 0.625, 0.875, 0.2194], ["Sb", 0.875, 0.625, 0.2194], ["Ga", 0.0, 0.25, 0.1756], ["Ga", 0.25, 0.0, 0.1756], ["Ga", 0.0, 0.75, 0.1756], ["Ga", 0.25, 0.5, 0.1756], ["Ga", 0.5, 0.25, 0.1756], ["Ga", 0.75, 0.0, 0.1756], ["Ga", 0.5, 0.75, 0.1756], ["Ga", 0.75, 0.5, 0.1756], ["Sb", 0.125, 0.125, 0.1317], ["Sb", 0.375, 0.375, 0.1317], ["Sb", 0.125, 0.625, 0.1317], ["Sb", 0.375, 0.875, 0.1317], ["Sb", 0.625, 0.125, 0.1317], ["Sb", 0.875, 0.375, 0.1317], ["Sb", 0.625, 0.625, 0.1317], ["Sb", 0.875, 0.875, 0.1317], ["Ga", 0.0005, 0.9956, 0.0854], ["Ga", 0.253, 0.2444, 0.0848], ["Ga", 0.0005, 0.4963, 0.0859], ["Ga", 0.2488, 0.7459, 0.0874], ["Ga", 0.4971, 0.0053, 0.0849], ["Ga", 0.7504, 0.2495, 0.0852], ["Ga", 0.5058, 0.4926, 0.0912], ["Ga", 0.7417, 0.7585, 0.0877], ["Sb", 0.1207, 0.3612, 0.0397], ["Sb", 0.3742, 0.1202, 0.0351], ["Sb", 0.1263, 0.8655, 0.0404], ["Sb", 0.374, 0.6065, 0.0506], ["Sb", 0.6199, 0.3803, 0.0422], ["Sb", 0.8666, 0.1142, 0.0406], ["Sb", 0.6142, 0.8757, 0.0402], ["Sb", 0.86, 0.6253, 0.0457], ["Ga", 0.0292, 0.1964, 0.9992], ["Ga", 0.239, 0.9872, 0.9901], ["Ga", 0.9588, 0.7696, 0.0032], ["Ga", 0.2787, 0.4675, 0.0031], ["Ga", 0.4827, 0.2769, 0.9939], ["Ga", 0.7479, 0.9818, 0.9909], ["Ga", 0.4881, 0.7283, 0.0042], ["Ga", 0.7016, 0.5489, 0.0006], ["Ga", 0.3673, 0.8023, 0.934], ["Mg", 0.0872, 0.9256, 0.7391], ["O", 0.2002, 0.2146, 0.4764], ["Mg", 0.4082, 0.9262, 0.5118], ["O", 0.4366, 0.9386, 0.5683], ["O", 0.3317, 0.3918, 0.7811], ["Mg", 0.5548, 0.8678, 0.6025], ["O", 0.2112, 0.9226, 0.6307], ["O", 0.4357, 0.3102, 0.6845], ["O", 0.866, 0.8827, 0.9802], ["O", 0.9422, 0.1902, 0.7718], ["Ga", 0.1287, 0.0321, 0.6603], ["O", 0.5807, 0.8954, 0.8541], ["O", 0.744, 0.4952, 0.7894], ["O", 0.9899, 0.9344, 0.9113], ["O", 0.6777, 0.9965, 0.602], ["Mg", 0.4452, 0.3325, 0.742], ["Ga", 0.3494, 0.4469, 0.9269], ["O", 0.3683, 0.8273, 0.8079], ["Mg", 0.6184, 0.7762, 0.7553], ["O", 0.2489, 0.1186, 0.6759], ["Mg", 0.6178, 0.6593, 0.5983], ["O", 0.0652, 0.9039, 0.6828], ["Mg", 0.6947, 0.9407, 0.8176], ["Mg", 0.2149, 0.1841, 0.594], ["O", 0.5285, 0.477, 0.7552], ["O", 0.269, 0.4456, 0.8807], ["Ga", 0.8751, 0.1419, 0.6869], ["Mg", 0.993, 0.4417, 0.5164], ["O", 0.8634, 0.5102, 0.6363], ["O", 0.1999, 0.3079, 0.631], ["O", 0.8957, 0.4633, 0.7206], ["Mg", 0.4698, 0.2363, 0.6345], ["Ga", 0.5024, 0.4407, 0.5644], ["O", 0.2052, 0.7163, 0.5543], ["O", 0.4285, 0.5612, 0.8374], ["Mg", 0.9643, 0.3087, 0.8142], ["Mg", 0.69, 0.171, 0.5948], ["O", 0.1168, 0.6088, 0.8927], ["Ga", 0.9662, 0.6222, 0.6504], ["O", 0.8805, 0.6236, 0.8658], ["Mg", 0.1593, 0.9527, 0.5116], ["Mg", 0.7019, 0.4025, 0.5268], ["Mg", 0.7345, 0.0018, 0.7323], ["O", 0.944, 0.5342, 0.4739], ["O", 0.4292, 0.0437, 0.8935], ["Mg", 0.9119, 0.8867, 0.6594], ["Ga", 0.8548, 0.2325, 0.5317], ["O", 0.9041, 0.2778, 0.6618], ["O", 0.192, 0.841, 0.7649], ["Mg", 0.6504, 0.4038, 0.9309], ["Mg", 0.0901, 0.442, 0.8807], ["O", 0.6814, 0.0293, 0.9425], ["O", 0.1776, 0.0923, 0.542], ["O", 0.3731, 0.1873, 0.7496], ["Ga", 0.217, 0.5741, 0.6687], ["Ga", 0.0617, 0.9456, 0.864], ["Ga", 0.628, 0.3993, 0.786], ["Mg", 0.7667, 0.212, 0.7732], ["Ga", 0.8975, 0.8313, 0.9311], ["Ga", 0.4871, 0.9331, 0.7022], ["O", 0.5837, 0.9346, 0.7745], ["O", 0.4291, 0.0585, 0.8103], ["O", 0.9501, 0.929, 0.7652], ["O", 0.6647, 0.7883, 0.5678], ["O", 0.1452, 0.4893, 0.5174], ["O", 0.2849, 0.4651, 0.699], ["O", 0.6437, 0.7555, 0.6458], ["O", 0.5098, 0.5714, 0.6705], ["Ga", 0.2823, 0.1814, 0.5187], ["O", 0.5598, 0.3833, 0.8328], ["O", 0.3612, 0.2467, 0.8443], ["Ga", 0.1549, 0.8023, 0.6559], ["O", 0.5799, 0.2657, 0.9533], ["O", 0.7758, 0.2973, 0.5711], ["O", 0.3742, 0.5154, 0.5514], ["Mg", 0.2771, 0.0042, 0.8928], ["Mg", 0.3561, 0.9736, 0.6199], ["Mg", 0.0515, 0.7749, 0.5731], ["Mg", 0.2771, 0.9642, 0.7925], ["Ga", 0.1319, 0.6363, 0.5192], ["Ga", 0.0763, 0.1865, 0.7461], ["O", 0.601, 0.6493, 0.9817], ["Ga", 0.8635, 0.8051, 0.7725], ["O", 0.9208, 0.0971, 0.5384], ["Ga", 0.9177, 0.05, 0.7942], ["Mg", 0.2864, 0.2409, 0.7956], ["O", 0.6897, 0.3947, 0.6877], ["O", 0.7755, 0.7659, 0.9137], ["O", 0.7083, 0.4528, 0.8758], ["O", 0.0765, 0.1142, 0.6193], ["O", 0.9078, 0.9029, 0.6031], ["O", 0.4948, 0.4575, 0.9102], ["O", 0.371, 0.1305, 0.604], ["Mg", 0.647, 0.0317, 0.6558], ["Mg", 0.8644, 0.5795, 0.9234], ["Ga", 0.565, 0.5168, 0.8672], ["Mg", 0.3829, 0.4018, 0.8398], ["O", 0.9874, 0.6736, 0.5351], ["Mg", 0.2907, 0.4272, 0.5138], ["O", 0.4927, 0.7836, 0.7111], ["Ga", 0.4838, 0.9157, 0.814], ["Mg", 0.1893, 0.7938, 0.8182], ["O", 0.5999, 0.2634, 0.7598], ["Ga", 0.2946, 0.086, 0.7235], ["O", 0.4597, 0.7234, 0.6091], ["O", 0.3736, 0.3711, 0.9739], ["Mg", 0.0513, 0.4406, 0.7141], ["Mg", 0.7452, 0.7386, 0.688], ["O", 0.3536, 0.3848, 0.4605], ["O", 0.7587, 0.839, 0.734], ["O", 0.5466, 0.9055, 0.4866], ["Mg", 0.064, 0.1647, 0.5052], ["O", 0.9687, 0.2034, 0.9515], ["Ga", 0.5028, 0.7153, 0.6619], ["O", 0.4885, 0.9439, 0.6495], ["O", 0.3453, 0.626, 0.7586], ["O", 0.7848, 0.8146, 0.816], ["O", 0.0729, 0.5324, 0.6696], ["O", 0.6055, 0.1755, 0.8719], ["O", 0.9225, 0.6607, 0.7691], ["O", 0.0292, 0.8134, 0.8419], ["O", 0.1398, 0.6681, 0.4645], ["Ga", 0.4681, 0.5937, 0.7857], ["O", 0.8932, 0.888, 0.4573], ["O", 0.6082, 0.658, 0.8772], ["O", 0.0372, 0.9054, 0.5412], ["O", 0.9725, 0.702, 0.9527], ["O", 0.7684, 0.0558, 0.7895], ["Mg", 0.7901, 0.4562, 0.5908], ["Mg", 0.2665, 0.2995, 0.6834], ["O", 0.126, 0.0851, 0.9817], ["Mg", 0.6367, 0.2462, 0.6968], ["O", 0.1242, 0.5212, 0.7522], ["Ga", 0.043, 0.5761, 0.7901], ["O", 0.0682, 0.7166, 0.6249], ["Mg", 0.5621, 0.2181, 0.5063], ["O", 0.2364, 0.5199, 0.9554], ["O", 0.0412, 0.025, 0.4778], ["O", 0.1714, 0.0657, 0.7548], ["Mg", 0.5575, 0.9556, 0.9072], ["O", 0.8349, 0.495, 0.5369], ["O", 0.7892, 0.92, 0.5272], ["Ga", 0.7729, 0.9001, 0.5798], ["O", 0.5819, 0.164, 0.5566], ["Mg", 0.6272, 0.7142, 0.931], ["O", 0.2759, 0.875, 0.4843], ["O", 0.2051, 0.9424, 0.8443], ["Mg", 0.3194, 0.7748, 0.7395], ["Mg", 0.921, 0.3155, 0.9186], ["Ga", 0.4626, 0.087, 0.5645], ["Ga", 0.8676, 0.6213, 0.5094], ["Mg", 0.6694, 0.8249, 0.5128], ["O", 0.275, 0.2996, 0.5503], ["O", 0.9801, 0.4667, 0.8184], ["Mg", 0.2643, 0.6077, 0.8689], ["Mg", 0.2853, 0.4044, 0.5948], ["Mg", 0.0629, 0.2489, 0.6555], ["O", 0.7913, 0.3001, 0.82], ["O", 0.748, 0.5108, 0.9528], ["Ga", 0.2705, 0.4997, 0.7516], ["O", 0.1221, 0.2969, 0.7132], ["O", 0.4092, 0.105, 0.5125], ["O", 0.3639, 0.956, 0.7317], ["Mg", 0.6079, 0.517, 0.7071], ["O", 0.7662, 0.1728, 0.7198], ["O", 0.7625, 0.7091, 0.4863], ["O", 0.0152, 0.2962, 0.8694], ["O", 0.4455, 0.3744, 0.6077], ["O", 0.129, 0.2364, 0.8045], ["O", 0.9817, 0.4649, 0.9241], ["Mg", 0.8282, 0.4897, 0.8378], ["O", 0.607, 0.1364, 0.4586], ["Ga", 0.9232, 0.9555, 0.5096], ["O", 0.5476, 0.3745, 0.5191], ["Ga", 0.8164, 0.5615, 0.7496], ["O", 0.6194, 0.1861, 0.6441], ["Ga", 0.4575, 0.1434, 0.8572], ["O", 0.8905, 0.7326, 0.6714], ["O", 0.2458, 0.7176, 0.685], ["O", 0.8097, 0.0069, 0.6752], ["O", 0.5173, 0.8279, 0.9338], ["O", 0.2919, 0.5418, 0.6252], ["Ga", 0.6916, 0.3019, 0.8598], ["O", 0.6367, 0.5103, 0.5768], ["O", 0.7462, 0.2694, 0.494], ["O", 0.0222, 0.1136, 0.6972], ["O", 0.1415, 0.6405, 0.8225], ["O", 0.7041, 0.63, 0.725], ["O", 0.3577, 0.7361, 0.9797], ["Mg", 0.4159, 0.4579, 0.6566], ["Mg", 0.0441, 0.0736, 0.9343], ["O", 0.1446, 0.0956, 0.8918], ["Ga", 0.6626, 0.1689, 0.9259], ["O", 0.3449, 0.735, 0.887], ["Mg", 0.5155, 0.0986, 0.7624], ["Mg", 0.0879, 0.5774, 0.9454], ["Ga", 0.0948, 0.1774, 0.8528], ["O", 0.275, 0.9277, 0.9424], ["O", 0.9794, 0.2915, 0.5136], ["O", 0.7621, 0.273, 0.9092], ["O", 0.5849, 0.0462, 0.7108], ["O", 0.9913, 0.0623, 0.8389], ["Mg", 0.0033, 0.022, 0.5807], ["O", 0.5578, 0.7028, 0.7983], ["Mg", 0.7495, 0.7256, 0.8598], ["Ga", 0.8322, 0.4071, 0.676], ["Mg", 0.3301, 0.6465, 0.5833], ["Mg", 0.4779, 0.7304, 0.8522], ["Ga", 0.0221, 0.677, 0.8612]]}, "structure_after_r2scan": {"lattice_angstrom": [[12.272, 0.0, 0.0], [0.0, 12.272, 0.0], [0.0, 0.0, 34.951]], "sites_fractional": [["Ga", 0.9835, 0.9791, 0.4297], ["Ga", 0.2653, 0.2705, 0.4326], ["Ga", 0.0401, 0.559, 0.4358], ["Ga", 0.2336, 0.7705, 0.4455], ["Ga", 0.551, 0.9993, 0.4462], ["Ga", 0.722, 0.2177, 0.4438], ["Ga", 0.4542, 0.4581, 0.4335], ["Ga", 0.7973, 0.7739, 0.4386], ["Sb", 0.1262, 0.3909, 0.3955], ["Sb", 0.3872, 0.1157, 0.4002], ["Sb", 0.1313, 0.8783, 0.3907], ["Sb", 0.3732, 0.6389, 0.4022], ["Sb", 0.6248, 0.3703, 0.3986], ["Sb", 0.8704, 0.1319, 0.396], ["Sb", 0.6424, 0.8724, 0.3959], ["Sb", 0.888, 0.6365, 0.391], ["Ga", 0.0021, 0.2573, 0.3522], ["Ga", 0.2596, 0.01, 0.3511], ["Ga", 0.0065, 0.7569, 0.3473], ["Ga", 0.2558, 0.5088, 0.352], ["Ga", 0.4982, 0.2452, 0.3525], ["Ga", 0.7532, 0.0035, 0.3504], ["Ga", 0.5035, 0.7515, 0.3533], ["Ga", 0.7509, 0.5017, 0.3527], ["Sb", 0.125, 0.125, 0.3072], ["Sb", 0.375, 0.375, 0.3072], ["Sb", 0.125, 0.625, 0.3072], ["Sb", 0.375, 0.875, 0.3072], ["Sb", 0.625, 0.125, 0.3072], ["Sb", 0.875, 0.375, 0.3072], ["Sb", 0.625, 0.625, 0.3072], ["Sb", 0.875, 0.875, 0.3072], ["Ga", 0.0, 0.0, 0.2633], ["Ga", 0.25, 0.25, 0.2633], ["Ga", 0.0, 0.5, 0.2633], ["Ga", 0.25, 0.75, 0.2633], ["Ga", 0.5, 0.0, 0.2633], ["Ga", 0.75, 0.25, 0.2633], ["Ga", 0.5, 0.5, 0.2633], ["Ga", 0.75, 0.75, 0.2633], ["Sb", 0.125, 0.375, 0.2194], ["Sb", 0.375, 0.125, 0.2194], ["Sb", 0.125, 0.875, 0.2194], ["Sb", 0.375, 0.625, 0.2194], ["Sb", 0.625, 0.375, 0.2194], ["Sb", 0.875, 0.125, 0.2194], ["Sb", 0.625, 0.875, 0.2194], ["Sb", 0.875, 0.625, 0.2194], ["Ga", 0.0, 0.25, 0.1756], ["Ga", 0.25, 0.0, 0.1756], ["Ga", 0.0, 0.75, 0.1756], ["Ga", 0.25, 0.5, 0.1756], ["Ga", 0.5, 0.25, 0.1756], ["Ga", 0.75, 0.0, 0.1756], ["Ga", 0.5, 0.75, 0.1756], ["Ga", 0.75, 0.5, 0.1756], ["Sb", 0.125, 0.125, 0.1317], ["Sb", 0.375, 0.375, 0.1317], ["Sb", 0.125, 0.625, 0.1317], ["Sb", 0.375, 0.875, 0.1317], ["Sb", 0.625, 0.125, 0.1317], ["Sb", 0.875, 0.375, 0.1317], ["Sb", 0.625, 0.625, 0.1317], ["Sb", 0.875, 0.875, 0.1317], ["Ga", 0.0028, 0.9931, 0.0857], ["Ga", 0.2555, 0.2426, 0.0851], ["Ga", 0.0012, 0.4952, 0.0864], ["Ga", 0.2486, 0.7458, 0.0877], ["Ga", 0.4991, 0.0052, 0.0857], ["Ga", 0.7519, 0.2486, 0.0855], ["Ga", 0.5061, 0.492, 0.0919], ["Ga", 0.7458, 0.7551, 0.0884], ["Sb", 0.1244, 0.3629, 0.0412], ["Sb", 0.3772, 0.1183, 0.0357], ["Sb", 0.1278, 0.8639, 0.0403], ["Sb", 0.3742, 0.6066, 0.052], ["Sb", 0.6218, 0.3811, 0.0432], ["Sb", 0.8703, 0.1136, 0.0415], ["Sb", 0.6197, 0.8754, 0.0432], ["Sb", 0.8611, 0.6205, 0.0456], ["Ga", 0.0391, 0.1941, 0.003], ["Ga", 0.2479, 0.9821, 0.9909], ["Ga", 0.9601, 0.7664, 0.0045], ["Ga", 0.278, 0.4723, 0.0041], ["Ga", 0.4804, 0.2811, 0.9967], ["Ga", 0.7524, 0.9787, 0.9943], ["Ga", 0.4942, 0.7303, 0.0091], ["Ga", 0.701, 0.5473, 0.0007], ["Ga", 0.3746, 0.8022, 0.9381], ["Mg", 0.0873, 0.9123, 0.7344], ["O", 0.1916, 0.2123, 0.4734], ["Mg", 0.3998, 0.9222, 0.5106], ["O", 0.4239, 0.9375, 0.5675], ["O", 0.3145, 0.3896, 0.7809], ["Mg", 0.5411, 0.8682, 0.6012], ["O", 0.1974, 0.9161, 0.6285], ["O", 0.4139, 0.3041, 0.6819], ["O", 0.8616, 0.8737, 0.9825], ["O", 0.9507, 0.1841, 0.7704], ["Ga", 0.1147, 0.028, 0.6566], ["O", 0.6272, 0.9175, 0.859], ["O", 0.7359, 0.4654, 0.786], ["O", 0.9865, 0.9366, 0.9176], ["O", 0.6594, 0.9982, 0.6012], ["Mg", 0.4217, 0.3307, 0.739], ["Ga", 0.3466, 0.4492, 0.9278], ["O", 0.4027, 0.852, 0.8271], ["Mg", 0.6419, 0.7622, 0.7683], ["O", 0.2336, 0.1068, 0.6771], ["Mg", 0.606, 0.6596, 0.5975], ["O", 0.049, 0.8987, 0.6801], ["Mg", 0.7254, 0.9334, 0.8171], ["Mg", 0.2051, 0.1805, 0.589], ["O", 0.5059, 0.4759, 0.752], ["O", 0.2602, 0.4442, 0.8839], ["Ga", 0.8441, 0.1403, 0.6817], ["Mg", 0.9892, 0.4396, 0.5165], ["O", 0.8425, 0.5083, 0.6332], ["O", 0.184, 0.3044, 0.6254], ["O", 0.8794, 0.4504, 0.7163], ["Mg", 0.4604, 0.2344, 0.6322], ["Ga", 0.4956, 0.4375, 0.5621], ["O", 0.1979, 0.7109, 0.5521], ["O", 0.3883, 0.5717, 0.8364], ["Mg", 0.9781, 0.2939, 0.8168], ["Mg", 0.6775, 0.1716, 0.595], ["O", 0.1085, 0.6066, 0.8888], ["Ga", 0.9455, 0.6189, 0.6464], ["O", 0.8668, 0.6063, 0.8648], ["Mg", 0.1491, 0.9473, 0.5099], ["Mg", 0.6977, 0.3973, 0.5213], ["Mg", 0.7149, 0.991, 0.7345], ["O", 0.9395, 0.523, 0.4719], ["O", 0.4338, 0.0392, 0.8918], ["Mg", 0.8897, 0.8872, 0.6594], ["Ga", 0.8507, 0.2305, 0.5321], ["O", 0.8772, 0.2722, 0.6553], ["O", 0.1947, 0.8293, 0.7614], ["Mg", 0.6429, 0.4023, 0.9311], ["Mg", 0.0864, 0.4378, 0.8818], ["O", 0.6823, 0.0299, 0.948], ["O", 0.1734, 0.0876, 0.5391], ["O", 0.3494, 0.1881, 0.7511], ["Ga", 0.1954, 0.5627, 0.6632], ["Ga", 0.0547, 0.9429, 0.8696], ["Ga", 0.6019, 0.3958, 0.7828], ["Mg", 0.784, 0.2037, 0.774], ["Ga", 0.896, 0.8265, 0.9324], ["Ga", 0.4655, 0.9296, 0.7027], ["O", 0.6045, 0.9206, 0.7778], ["O", 0.4759, 0.08, 0.8131], ["O", 0.975, 0.8958, 0.774], ["O", 0.6539, 0.7892, 0.568], ["O", 0.1425, 0.4827, 0.5174], ["O", 0.2623, 0.458, 0.6958], ["O", 0.6249, 0.7525, 0.6473], ["O", 0.4874, 0.57, 0.6694], ["Ga", 0.2759, 0.1761, 0.5145], ["O", 0.5313, 0.4079, 0.8285], ["O", 0.3596, 0.2497, 0.8472], ["Ga", 0.1315, 0.7966, 0.6508], ["O", 0.5806, 0.2684, 0.9571], ["O", 0.7649, 0.294, 0.5701], ["O", 0.3677, 0.5116, 0.5486], ["Mg", 0.2852, 0.9795, 0.8885], ["Mg", 0.3419, 0.971, 0.6185], ["Mg", 0.0466, 0.7649, 0.5679], ["Mg", 0.2928, 0.9108, 0.7954], ["Ga", 0.1289, 0.6293, 0.5161], ["Ga", 0.0509, 0.1748, 0.7314], ["O", 0.6005, 0.6497, 0.9839], ["Ga", 0.865, 0.7873, 0.7687], ["O", 0.9104, 0.0925, 0.5369], ["Ga", 0.941, 0.0409, 0.7931], ["Mg", 0.2793, 0.24, 0.7991], ["O", 0.6705, 0.3992, 0.687], ["O", 0.779, 0.751, 0.915], ["O", 0.7013, 0.4322, 0.8748], ["O", 0.069, 0.1101, 0.6149], ["O", 0.8888, 0.9138, 0.6044], ["O", 0.4915, 0.4585, 0.9108], ["O", 0.3574, 0.1275, 0.6037], ["Mg", 0.6248, 0.029, 0.6559], ["Mg", 0.8609, 0.5776, 0.9238], ["Ga", 0.5643, 0.5083, 0.8666], ["Mg", 0.3666, 0.4077, 0.8399], ["O", 0.9829, 0.6624, 0.5317], ["Mg", 0.2871, 0.4217, 0.5107], ["O", 0.4409, 0.7822, 0.7046], ["Ga", 0.5187, 0.9381, 0.8219], ["Mg", 0.0988, 0.8138, 0.8073], ["O", 0.5732, 0.2638, 0.7565], ["Ga", 0.2745, 0.0815, 0.7267], ["O", 0.4462, 0.722, 0.6062], ["O", 0.373, 0.3756, 0.976], ["Mg", 0.0345, 0.4342, 0.7092], ["Mg", 0.7298, 0.7336, 0.6883], ["O", 0.3518, 0.3784, 0.4592], ["O", 0.7662, 0.8339, 0.7322], ["O", 0.5397, 0.9027, 0.4866], ["Mg", 0.0576, 0.1628, 0.5035], ["O", 0.9812, 0.2008, 0.9554], ["Ga", 0.4804, 0.7132, 0.659], ["O", 0.4728, 0.9462, 0.6495], ["O", 0.3227, 0.6175, 0.7569], ["O", 0.7696, 0.7824, 0.809], ["O", 0.0512, 0.5263, 0.6651], ["O", 0.6078, 0.1849, 0.8791], ["O", 0.9071, 0.6397, 0.7648], ["O", 0.9844, 0.8168, 0.852], ["O", 0.136, 0.6605, 0.4626], ["Ga", 0.4431, 0.5856, 0.7858], ["O", 0.8878, 0.8857, 0.4567], ["O", 0.6024, 0.65, 0.8767], ["O", 0.026, 0.9004, 0.5404], ["O", 0.9759, 0.7019, 0.9542], ["O", 0.7931, 0.042, 0.7856], ["Mg", 0.774, 0.4542, 0.5871], ["Mg", 0.2478, 0.288, 0.6775], ["O", 0.1352, 0.083, 0.9864], ["Mg", 0.6236, 0.2501, 0.6981], ["O", 0.1049, 0.5007, 0.751], ["Ga", 0.0231, 0.5589, 0.7878], ["O", 0.0465, 0.7111, 0.62], ["Mg", 0.5467, 0.2138, 0.5062], ["O", 0.2385, 0.5294, 0.9571], ["O", 0.0339, 0.0223, 0.4772], ["O", 0.1375, 0.0603, 0.7484], ["Mg", 0.5667, 0.9577, 0.9091], ["O", 0.8249, 0.492, 0.5346], ["O", 0.7792, 0.9179, 0.5264], ["Ga", 0.7584, 0.9051, 0.5787], ["O", 0.5624, 0.174, 0.5591], ["Mg", 0.6255, 0.7072, 0.9314], ["O", 0.2679, 0.8675, 0.4843], ["O", 0.1855, 0.9174, 0.841], ["Mg", 0.2941, 0.746, 0.7281], ["Mg", 0.9293, 0.3138, 0.924], ["Ga", 0.4493, 0.0856, 0.5638], ["Ga", 0.8615, 0.6143, 0.5055], ["Mg", 0.6623, 0.8202, 0.5118], ["O", 0.2738, 0.2931, 0.5467], ["O", 0.9751, 0.452, 0.8198], ["Mg", 0.2608, 0.6119, 0.8709], ["Mg", 0.2758, 0.4001, 0.59], ["Mg", 0.0395, 0.2482, 0.6464], ["O", 0.8061, 0.2792, 0.8238], ["O", 0.7412, 0.5105, 0.952], ["Ga", 0.2518, 0.49, 0.7488], ["O", 0.0988, 0.2903, 0.7034], ["O", 0.4046, 0.1012, 0.5108], ["O", 0.3646, 0.9691, 0.7408], ["Mg", 0.5869, 0.5213, 0.7061], ["O", 0.7552, 0.1794, 0.7208], ["O", 0.7563, 0.7056, 0.4849], ["O", 0.0166, 0.2891, 0.8755], ["O", 0.4354, 0.3723, 0.6055], ["O", 0.1312, 0.2299, 0.8137], ["O", 0.982, 0.4663, 0.9268], ["Mg", 0.8201, 0.4711, 0.8355], ["O", 0.6054, 0.1331, 0.4609], ["Ga", 0.913, 0.9529, 0.5077], ["O", 0.5428, 0.3726, 0.5165], ["Ga", 0.7983, 0.5428, 0.7464], ["O", 0.6094, 0.186, 0.6457], ["Ga", 0.4635, 0.1529, 0.8599], ["O", 0.8735, 0.729, 0.669], ["O", 0.2144, 0.7061, 0.6804], ["O", 0.7821, 0.0029, 0.676], ["O", 0.5239, 0.8275, 0.9341], ["O", 0.2777, 0.5361, 0.6215], ["Ga", 0.7186, 0.2809, 0.8654], ["O", 0.624, 0.5114, 0.5764], ["O", 0.7522, 0.2688, 0.4924], ["O", 0.9925, 0.1063, 0.6878], ["O", 0.0939, 0.6587, 0.816], ["O", 0.6886, 0.6277, 0.7272], ["O", 0.364, 0.7602, 0.9873], ["Mg", 0.3992, 0.4532, 0.6541], ["Mg", 0.0539, 0.0685, 0.9391], ["O", 0.1484, 0.0723, 0.8934], ["Ga", 0.6657, 0.1696, 0.932], ["O", 0.3465, 0.724, 0.8949], ["Mg", 0.4969, 0.1074, 0.7597], ["Mg", 0.089, 0.5821, 0.9435], ["Ga", 0.0975, 0.1705, 0.8593], ["O", 0.2788, 0.9266, 0.9426], ["O", 0.9817, 0.2892, 0.5206], ["O", 0.7741, 0.2653, 0.9158], ["O", 0.569, 0.037, 0.7123], ["O", 0.9882, 0.0589, 0.8417], ["Mg", 0.9898, 0.0168, 0.5788], ["O", 0.5439, 0.6829, 0.7991], ["Mg", 0.7454, 0.7184, 0.8602], ["Ga", 0.8108, 0.4027, 0.6717], ["Mg", 0.3218, 0.641, 0.5802], ["Mg", 0.4626, 0.72, 0.8521], ["Ga", 0.0035, 0.6705, 0.8598]]}, "definitions": "The barrier for holes is the channel's valence edge less the insulator's, and that for electrons is the insulator's conduction edge less the channel's. By our own rule, the glass's valence edge passes over one filled level for every 20 anions, which in oxides usually puts it 0.2 to 0.7 eV under the highest, and with nitrogen can put it further. Its conduction edge passes over up to as many empty levels that are spread over fewer than ten atoms.", "run_times": ["r²SCAN and HSE06 on the channel's crystal in our DFT code (8 atoms): 64 s on 16 vCPUs (AMD EPYC).", "melt, quench and vibrations of the glass with PET-MAD, 6 runs (132 atoms): 2,598 to 3,046 s each on 4 vCPUs (AMD EPYC).", "r²SCAN relaxation of the glass in our DFT code, 6 runs (132 atoms): 172 to 951 s each on 16 vCPUs (AMD EPYC, Intel Xeon).", "levels of the glass in our DFT code, once with HSE06 and twice with dielectric-dependent PBE0, 6 runs (132 atoms): 370 to 1,791 s each on 16 vCPUs (AMD EPYC, Intel Xeon).", "melt and quench of the insulator on the channel with PET-MAD, 10 runs (298 atoms): 902 to 1,756 s each on 16 vCPUs (AMD EPYC, Intel Xeon).", "r²SCAN relaxation of the stack in our DFT code, 10 runs (298 atoms): 430 to 1,107 s each on 16 vCPUs (AMD EPYC, Intel Xeon)."]}